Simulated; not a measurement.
{"formula": "Ba3ZnTiWO9", "space_group": "P6_3mc", "property": "Pockels effect", "method": {"name": "r²SCAN perturbation theory for χ⁽²⁾, the Raman tensors, the Born charges and the vibrations at Γ, in a clamped cell at 0 K and at low optical frequency", "program": "The DFT code, with our own scripts for combining those by Veithen, Gonze and Ghosez's formula", "known_error": "In our tests on ten bulk crystals with gaps over 1.5 eV in r²SCAN, a main entry was typically 16% from the measured one and 0.6 to 1.3 times it, but three or four times off against films of AlN and GaN, and other entries were rougher."}, "notes": ["r is in Voigt's notation, with x along a and z along c. Symmetry gives the entries that aren't listed, and all change sign in the inverted crystal.", "Each largest value is over all polarisations of the light and directions of the field. The field's sense, which isn't given, is the one that makes r positive, and its parts' signs follow that.", "A field E changes the refractive index n by −n³rE/2.", "r²SCAN can make the gap of an oxide of Zn far too narrow and the electrons' response too large, as in our tests it made ZnO's d₃₃ three times what Zu et al. (arXiv:2304.14532) measured.", "The values leave out spin–orbit coupling.", "The remaining notes are on the crystal's structure and ground state.", "In a wide-gap oxide of Ti, V, Nb, Ta, Mo or W, the gap in r²SCAN is typically 0 to 15% below the measured edge of absorption, by our tests."], "values": {"largest_r_pm_per_V": 1.94, "largest_n3r_pm_per_V": 18.1, "largest_n3r_over_the_permittivity_along_the_field_pm_per_V": 0.63, "of_the_largest_r": {"light_polarised": "along c", "field": "along c", "electrons_part_pm_per_V": 0.39, "ions_part_pm_per_V": 1.55, "clamped_permittivity_along_the_field": 28.6, "vibrations_that_give_most": [{"frequency_cm-1": 87, "part_pm_per_V": -1.11, "kinetic_energy": "92% on Ba"}, {"frequency_cm-1": 96, "part_pm_per_V": 1.0, "kinetic_energy": "92% on Ba"}, {"frequency_cm-1": 107, "part_pm_per_V": -0.63, "kinetic_energy": "57% on Ba, 24% on W and 15% on O"}]}, "r_pm_per_V": {"r33": 1.94, "r51": -0.41, "r13": -0.13}, "electrons_parts_pm_per_V": {"r33": 0.39, "r51": -0.22, "r13": -0.22}, "ions_parts_pm_per_V": {"r33": 1.55, "r51": -0.2, "r13": 0.09}, "refractive_indices_for_light_polarised": {"across c": 2.08, "along c": 2.105}}, "structure": {"cell": {"a": 5.81, "c": 14.192}, "sites": [["Ba", "2a", 0, 0, 0], ["Ba", "2b", "1/3", "2/3", 0.1476], ["Ba", "2b", "1/3", "2/3", 0.8382], ["Zn", "2a", 0, 0, 0.2413], ["Ti", "2b", "1/3", "2/3", 0.6022], ["W", "2b", "1/3", "2/3", 0.4017], ["O", "6c", 0.1717, 0.8283, 0.662], ["O", "6c", 0.1741, 0.8259, 0.3329], ["O", "6c", 0.4823, 0.5177, 0.4925]], "relaxed_in": "r²SCAN", "starting_structure": "a calculated one from the Materials Project"}, "ground_state": {"method": "r²SCAN", "program": "dft", "energy_above_hull_meV_per_atom": 9, "magnetic_order": "none"}, "notes_on_the_results": {"notes": ["The electrons' response keeps r²SCAN's own gap, which is about 3.4 eV on its k-mesh, though a mesh can miss the band edges. The cell is clamped, as above its acoustic resonances, so the part that a piezoelectric strain adds is left out.", "The product n³r is largest for about the same light and field as r.", "The ratio of n³r to the clamped permittivity along the field is largest for about the same light and field as r."]}, "run_times": {"this_property": ["r²SCAN DFPT Raman tensors and χ⁽²⁾ with their ground state (30 atoms, 18 k-points, 32-point k-mesh for the density and further k-points of its own for the field's response): 6.7 min on 16 vCPUs (Intel Xeon).", "r²SCAN DFPT Γ-point phonons, permittivity and Born charges with their ground state (30 atoms, 32 k-points, further k-points of its own for the field's response): 94 s on 16 vCPUs (AMD EPYC).", "Together these used 2.2 vCPU-hours."]}}